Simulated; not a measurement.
{"formula": "SrTi4(AsO4)6", "space_group": "R-3", "property": "large polarons", "method": {"name": "r²SCAN, by Fröhlich's model and Feynman's solution of it, from the band masses, the Born charges and the vibrations at Γ", "program": "dft", "known_error": "In our tests on six simple semiconductors and halides, the electrons' coupling lay within 20% of the value that follows from measurements in five (listed by Devreese, arXiv:cond-mat/0004497) and was half of it in CuCl (whose measured phonon we took from memory), and holes, edges of d or f bands and compounds of Pb, Bi or Po weren't tested."}, "notes": ["Spin–orbit coupling is left out. Where an edge is made of the levels of As, other than s levels, it can change that carrier's mass severalfold, and the other values change with the mass.", "Masses are in electron masses, at the polar phonons' energy from each band edge, and α is the Fröhlich coupling. The model leaves out short-range forces, which can trap a carrier whatever its α.", "Here k is in the reciprocal vectors of the cell that is given.", "The remaining notes are on the crystal's structure and ground state.", "In a wide-gap oxide of Ti, V, Nb, Ta, Mo or W, the gap in r²SCAN is typically 0 to 15% below the measured edge of absorption, by our tests."], "structure": {"cell": {"a": 8.558, "c": 23.295}, "sites": [["Sr", "3a", 0, 0, 0], ["Ti", "6c", 0, 0, 0.1465], ["Ti", "6c", 0, 0, 0.3551], ["As", "18f", 0.002, 0.2814, 0.748], ["O", "18f", 0.0138, 0.821, 0.1889], ["O", "18f", 0.0237, 0.1866, 0.0883], ["O", "18f", 0.087, 0.2161, 0.399], ["O", "18f", 0.0934, 0.2154, 0.6962]], "relaxed_in": "r²SCAN", "starting_structure": "a guess, made by putting other elements into another crystal's structure, and relaxing or resizing it with learned potentials"}, "values": {"electron_frohlich_coupling": null, "electron_polaron_binding_meV": null, "electron_polaron_mass_m_e": null, "hole_frohlich_coupling": 13.7, "hole_polaron_binding_meV": null, "hole_polaron_mass_m_e": null, "mean_longitudinal_polar_phonon_meV": 68}, "ground_state": {"method": "r²SCAN", "program": "dft", "energy_above_hull_meV_per_atom": 0, "magnetic_order": "none"}, "notes_on_the_results": {"notes": ["ε∞ is 3.73 and ε₀ is 17.3, and 1/ε∞ − 1/ε₀, as a mean over directions, is 0.209. The longitudinal polar modes that screen most lie between 35 and 122 meV. One mean stands for them only roughly.", "Electrons, at a point near k = (0.67, −0.4, 0.27): the conductivity mass is 10, and α uses ⟨√m⟩² = 12. Summed over the polar modes, α is 10.65, and with a mean phonon of 69 meV the length √(ħ/2mω) is 2.2 Å. The polaron is bound by 1030 meV, and its mass is 2000. With the band's anisotropy, the coupling adds to the polaron's mass, to first order, as α = 12.26 would in a round band. By direction and band, the masses run from about 5.5 to 42 or more, so one mass stands for them only roughly. The polaron's binding and mass are unsure, since so strongly coupled a carrier may well trap itself and hop, which a large polaron's model doesn't describe. None of these numbers for the electrons counts as a value, since in some directions their band turns back short of the energy at which its mass is fitted, so that the fitted masses jump from one direction to the next, and since in r²SCAN another valley at the zone-boundary point k = (0, 0, 1.5), or a flat stretch of the band, lies within 0.05 eV of their edge, and the model leaves that out.", "Holes, at a point near k = (0, 0.15, 0.41): the conductivity mass is 20, and α uses ⟨√m⟩² = 19, over 2 bands. Summed over the polar modes, α is 13.66, and with a mean phonon of 68 meV the length √(ħ/2mω) is 1.7 Å. The polaron is bound by 1540 meV, and its mass is 11000. The bands' mixing, which is left out, would make the polaron heavier. By direction and band, the masses run from about 9.3 to 66 or more, so one mass stands for them only roughly. The polaron's binding and mass count as no value, since so strongly coupled a carrier may well trap itself and hop, which a large polaron's model doesn't describe. Many carriers would lie further from the edge than the band was followed, so the conductivity mass and the polaron's mass are rough.", "Each band within 0.12 eV of an edge is calculated out to 0.4 Å⁻¹ from it, and interpolated smoothly between the calculated directions. The conductivity mass is from the carriers' mean squared speed in those bands, by Boltzmann's weights. Their kT is set to two fifths of the phonons' energy, so that a parabolic band's current would be carried at that energy.", "For the coupling and the range of masses, a band is taken as a parabola in each direction, which understates α and the polaron's mass where it flattens further out. Where it doesn't reach the phonons' energy, the parabola is fitted where it comes nearest to that, and is rough. In the coupling, a split-off band counts by its Boltzmann factor at 300 K, or is left out if it's over 0.04 eV away and flat in some direction. A polaron's mass is the conductivity mass times the factor that Feynman's whole solution gives for the ellipsoid that best fits its band."]}, "run_times": {"this_property": ["r²SCAN DFPT Γ-point phonons, permittivity and Born charges with their ground state (35 atoms, 25 k-points, further k-points of its own for the field's response): 71 s on 16 vCPUs (AMD EPYC).", "r²SCAN single point with band energies, 2 runs (35 atoms, 25 k-points, bands at 393 k-points): 56 s to 2.0 min each on 16 vCPUs.", "r²SCAN single point with band energies, 4 runs (35 atoms, 25 k-points): from 8 s to 31 s (both of those: bands at 3 k-points) on 4 vCPUs, summing to 75 s.", "Together these used 71 vCPU-minutes."]}}